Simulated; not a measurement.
{"formula": "Cs2NaIrF6", "space_group": "Fm-3m", "property": "relaxed structure and formation energy", "method": {"name": "r²SCAN", "program": "our DFT code", "known_error": "On oxides and halides in our tests, it missed measured formation enthalpies by 0.07 eV per atom and volumes by 1% on average. Its competing phases and elements may have used any of our builds. Put on one zero, their energies agreed within 0.13 meV per atom in nine of ten, but about one magnetic run in fifty ended in another state."}, "notes": ["A learned potential took the relaxation's first steps, and DFT finished it. No distortion of lower symmetry was looked for, except any that an order of spins or orbitals brings, so the crystal may be unstable against one.", "The values with spin–orbit coupling rest on a further run, with no atom moved. All the others leave it out. In our tests on six compounds, our DFT code and VASP differed by 0.01 eV per atom on average in the coupling's effect on the formation energy.", "The hull is built from a list of measured and predicted phases of these elements, in the same method. Most of those were relaxed by a learned potential and then loosely by DFT, which in a few left the potential's cell as it was.", "In our tests the cohesive energies of 22 transition metals missed by 0.4 eV per atom on average, and a compound carries its elements' errors in proportion.", "The formation energy is relative to bcc Cs, bcc Na, fcc Ir and F₂ molecules.", "Our list of phases has no other structure of this formula, so none was compared.", "The relaxed crystal is itself among the listed phases, one from the Materials Project.", "In our tests on compounds of Rh, Ir, Pd, Pt or Au with oxygen or a halogen, the gap in r²SCAN was typically 30 to 50% narrower than HSE06's, which may itself be too wide.", "With spin–orbit coupling a gap in r²SCAN is usually too narrow, so it needn't be nearer the real one than the gap without."], "values": {"formation_energy_eV_per_atom": -2.543, "energy_above_hull_meV_per_atom": 0, "cohesive_energy_eV_per_atom": 4.03, "band_gap_eV": 2.84, "gap_is_direct": true, "least_direct_gap_eV": 2.84, "density_g_per_cm3": 5.9, "volume_Å3_per_atom": 16.75, "magnetic_order": "none", "formation_energy_with_spin_orbit_eV_per_atom": -2.555, "band_gap_with_spin_orbit_eV": 2.53, "least_direct_gap_with_spin_orbit_eV": 2.53, "dimensions_of_bonding": 3, "is_polar": false, "nearest_neighbours_Å": {"Ir–F": 2.03, "Na–F": 2.35, "Cs–F": 3.1}, "neighbours": {"Cs": "12 F at 3.10 Å [CsF₁₂ cuboctahedron]", "Na": "6 F at 2.35 Å [NaF₆ octahedron]", "Ir": "6 F at 2.03 Å [IrF₆ octahedron]", "F": "1 Ir at 2.03 Å, 1 Na at 2.35 Å and 4 Cs at 3.10 Å"}, "shortest_distances_of_other_pairs_Å": {"Cs–Na": 3.79, "Cs–Ir": 3.79}, "lowest_mixture_of_other_formulas": [{"formula": "Cs3IrF7", "space_group": "P4/mbm", "share_of_atoms": 0.55, "formation_energy_eV_per_atom": -2.521, "structure_is_from": "Alexandria"}, {"formula": "Cs2IrF6", "space_group": "P-3m1", "share_of_atoms": 0.225, "formation_energy_eV_per_atom": -2.447, "structure_is_from": "the Materials Project"}, {"formula": "NaF", "space_group": "Fm-3m", "share_of_atoms": 0.2, "formation_energy_eV_per_atom": -2.951, "structure_is_from": "the Materials Project"}, {"formula": "Ir", "share_of_atoms": 0.025}], "energy_above_that_mixture_meV_per_atom": -16}, "structure": {"cell": {"a": 8.751}, "sites": [["Cs", "8c", 0.25, 0.25, 0.25], ["Na", "4a", 0, 0, 0], ["Ir", "4b", 0.5, 0.5, 0.5], ["F", "24e", 0.268, 0, 0]], "relaxed_in": "r²SCAN", "before_relaxation": {"source": "a calculated one from the Materials Project", "space_group": "Fm-3m", "cell": {"a": 8.914}, "sites": [["Cs", "8c", 0.25, 0.25, 0.25], ["Na", "4a", 0, 0, 0], ["Ir", "4b", 0.5, 0.5, 0.5], ["F", "24e", 0.2694, 0, 0]]}}, "notes_on_the_results": {"notes": ["Through its 6 F, Na shares corners with 6 Ir. Through its 6 F, Ir shares corners with 6 Na. That count leaves out Cs.", "No moments survive from a start with parallel spins.", "The band gap is direct, at X."]}, "run_times": {"relaxation_and_ground_state": ["The learned potential PET-MAD, first guess at the structure, which DFT may not use (10 atoms): 16 s on 4 vCPUs (AMD EPYC).", "Our DFT code, r²SCAN single point, 3 runs (10 atoms): from 7 s (6×6×6 k-mesh) to 13 s (4×4×4 k-mesh) on 4 vCPUs (Intel Xeon), summing to 30 s.", "Our DFT code, r²SCAN relaxation (10 atoms, 4×4×4 k-mesh, 5 steps): 9 s on 4 vCPUs (Intel Xeon).", "Our DFT code, r²SCAN single point with band energies, 3 runs (10 atoms, 4×4×4 k-mesh): from 8 s (bands at 11 k-points) to 10 s (bands at 32 k-points) on 4 vCPUs (Intel Xeon), summing to 27 s.", "Our DFT code, r²SCAN+SOC single point with band energies (10 atoms, 4×4×4 k-mesh, bands at 7 k-points): 26 s on 4 vCPUs (Intel Xeon).", "Our DFT code, r²SCAN+SOC single point with band energies (10 atoms, 4×4×4 k-mesh, with a search for the band edges over many further k-points): 6 s on 16 vCPUs (Intel Xeon).", "Together these used 8.8 vCPU-minutes."]}}